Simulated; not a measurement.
{"conductor": "CuAl2 (θ phase)", "boundary": "(112)[1-10] symmetric tilt boundary", "disorientation_deg": 59, "guest": "Ru in place of Al", "series": ["The resistance that guests add to the (112)[1-10] symmetric tilt boundary of CuAl2 (θ phase)", "The resistance that Ru adds to conductors' grain boundaries"], "method": "Landauer transmission at zero bias between two semi-infinite perfect crystals, from plane-wave PAW DFT in our DFT code, in r²SCAN, PBEsol and LAK (the meta-GGA of Lebeda, Aschebrock and Kümmel), all on one structure. The junction's potential comes from a slab of 275 atoms, with about 15 Å or more of each crystal, k-points that span 38 Å or more, a Gaussian smearing of 0.1 eV and no search for lower electronic states. Each crystal's potential comes from a bulk run of its own. The plane waves fade out smoothly around 450 eV in r²SCAN, 360 eV in PBEsol and 570 eV in LAK. The conductance per area, G, is averaged over the electrons' energies at 300 K, with the atoms at rest, and is summed over 413 inequivalent k-points in r²SCAN, which the program refined. With G₁ and G₂ the perfect crystals' ballistic conductances, the specific resistance is 1/G − (1/G₁ + 1/G₂)/2, a formula that takes the arriving electrons' directions to be randomised. 1 fΩ m² is 10⁻¹⁵ Ω m². Those sizes and methods are of the cell with 1.21 guests per nm². The clean boundary has the same cutoffs, in its own repeat.", "structure_found_by": "The clean boundary is flat, ordered and at 0 K. 14,672 trials on interatomic potentials, ranked by the learned potential PET-MAD, proposed its forms, at the crystal's own composition. r²SCAN relaxed the best in a periodic bicrystal, whose boundaries are about 12 Å apart, and this is the lowest that ended soundly, or the simplest that ties with it. It was then set between two perfect crystals at r²SCAN's lattice, which were held at the offset of that bicrystal's grains, and r²SCAN relaxed the 18 Å between them again, in a slab with about 7 Å or more of each. At 1.21 guests per nm², a learned potential proposed the guest's sites, r²SCAN relaxed 10 of them, and the lowest sound one was taken. Every cell was relaxed as a bicrystal with guests at one of its two boundaries, whose grains could part and slide, and then between perfect crystals as the clean one was. The guests are an ordered array, and not a random one. The dilute guest had no moment over 0.1 μB, so no cell has spin.", "tests": "On 15 ordered grain boundaries in 11 conductors, 25 Å of each crystal in the slab changed the resistance by at most 0.5%. Relaxing a region about 10 Å thicker around each of those boundaries changed its resistance by at most 2%. As a second code, SIESTA with TBtrans repeated 200 of our smaller ordered boundaries in PBEsol, on the same structures and by the same formula. Of those, 95 had a guest, and 183 were drawn at random. It gave no result on 2 more. Our DFT code's whole resistance differed from SIESTA's by a median 1.3%, and by at most 20%. In seven null tests, in which the guest was the host's own atom in a shaken supercell, the resistance came within 1.5% of the clean boundary's, and our margin for a real change is twice that. Without the refined run, what the guests add in the main method moved by a median 0.2% of the clean boundary's resistance, and by at most 3%, in 51 cells of 19 cases. A null test at copper's coherent twin was then 3.6% off, so without that run the margin is 7% at a boundary that reflects under a tenth.", "lab_check": "We found no usable measurement of what a known amount of an impurity adds to a boundary's resistance. On elemental metals' clean boundaries this method missed its lab check, as in earlier studies, since real polycrystals resisted up to several times as much.", "doubts": ["Some of these results are doubtful; see the notes after them."], "the_dilute_site": {"about": "In r²SCAN, PBEsol and RPBE, on r²SCAN's structures, scaled to each method's lattice, at a fixed length and at 0 K. A negative energy favours the boundary over the guest's lowest such site in the bulk. In 20 tests, twice the area moved such an energy by about 0.04 eV on average (3 to 6% of the mean size), and by 0.2 eV at most. The lab check above isn't of these energies.", "sort": "in place of Al", "distance_from_the_boundary's_plane_A": 0.17, "segregation_energy_eV": {"r²SCAN": -1.05, "PBEsol": -1.12, "RPBE": -1.09}}, "by_coverage": [{"guests_per_nm2": 1.21, "guests'_spacing_along_their_rows_and_between_those_A": [9.8, 8.5], "doubts": ["Some of these results are doubtful; see the notes after them."], "results": {"r²SCAN": {"specific_resistance_fOhm_m2": 0.785, "conductance_per_fOhm_m2": 0.5585, "perfect_crystal's_ballistic_conductance_per_fOhm_m2": 0.995, "percent_of_channels_reflected": 43.8, "program's_estimate_of_the_k_sum's_error_in_the_conductance_percent": 1.0}, "PBEsol": {"specific_resistance_fOhm_m2": 0.697, "conductance_per_fOhm_m2": 0.5988, "perfect_crystal's_ballistic_conductance_per_fOhm_m2": 1.03, "percent_of_channels_reflected": 41.8, "program's_estimate_of_the_k_sum's_error_in_the_conductance_percent": 0.8}, "LAK": {"specific_resistance_fOhm_m2": 0.818, "conductance_per_fOhm_m2": 0.5422, "perfect_crystal's_ballistic_conductance_per_fOhm_m2": 0.974, "percent_of_channels_reflected": 44.3, "program's_estimate_of_the_k_sum's_error_in_the_conductance_percent": 0.9}}, "clean_boundary's_specific_resistance_fOhm_m2": {"r²SCAN": 0.588, "PBEsol": 0.516, "LAK": 0.612}, "added_resistance_fOhm_m2": {"r²SCAN": 0.197, "PBEsol": 0.181, "LAK": 0.205}, "added_as_percent_of_the_clean": {"r²SCAN": 34, "PBEsol": 35, "LAK": 34}, "agreement": "All 3 methods with a value have it raise the resistance, by 34% to 35%.", "in_r²SCAN": {"guest's_neighbours_within_1.25_times_its_shortest_bonds_A": {"Al": [2.53, 2.6, 2.6, 2.61, 2.61, 2.61, 2.74, 2.85, 2.87], "Cu": [2.62, 2.67, 2.73]}, "widening_over_the_clean_boundary_A": -0.07, "grains'_slide_from_the_start_A": 0.07, "largest_change_in_a_distance_under_3.5_A_from_the_start_A": 0.06, "guest's_Bader_charge_e": "left out, as the program doubted its basins"}, "notes_on_the_results": {"doubts": ["In r²SCAN and PBEsol and LAK this cell or the clean one lacks the second, refined self-consistent run, so their difference is less sure.", "In the transmission's longer slab r²SCAN leaves a force of 0.11 eV/Å on a relaxed atom."]}}], "the_boundary": {"about": "In r²SCAN, for the clean boundary in the periodic bicrystal. A bond joins unlike atoms within 3.2 Å. An atom is disturbed if its neighbours lie, as a root mean square, over a tenth of the shortest bond from their places in either grain. So small an energy is sensitive to the k-points. ", "lattice_constants_A": [6.001, 6.001, 4.8], "energy_J_m2": 0.232, "excess_volume_A3_per_A2": 0.06, "repeat's_area_A2": 82.8, "the_boundary's_plane_is": "no mirror or glide plane", "disturbed_atoms_per_nm2": 41.1, "net_bonds_missing_per_nm2": -7.3, "shortest_distances_A": {"bicrystal": {"Al–Al": 2.61, "Al–Cu": 2.39, "Cu–Cu": 2.39}, "bulk": {"Al–Al": 2.7, "Al–Cu": 2.56, "Cu–Cu": 2.4}}}, "structure_at_1.21_guests_per_nm2": {"guest's_place_among_the_atoms_between_counted_from_0": 49, "repeat_in_the_plane_A": [[8.4873, 4.8752, 0.0], [0.0, 9.7504, 0.0]], "lower_crystal": {"fills_the_heights_below_A": 3.462, "vectors_A": [[0.0, 4.8752, 0.0], [-8.4873, 0.0, 0.0], [4.2436, -1.1814, 2.089]], "atoms_A": [["Cu", 3.232, -0.042, 5.883], ["Cu", 3.232, -1.223, 7.972], ["Al", 1.111, 3.572, 6.548], ["Al", 5.354, 0.038, 7.307], ["Al", 4.003, 2.396, 5.883], ["Al", 2.462, 1.215, 7.972]]}, "atoms_between_A": [["Cu", 3.232, 6.013, 3.791], ["Al", 2.466, 8.449, 3.783], ["Cu", 3.232, 10.889, 3.783], ["Al", 2.467, 3.576, 3.786], ["Cu", 7.483, 6.024, 3.777], ["Al", 8.251, 8.46, 3.774], ["Cu", 7.481, 10.897, 3.782], ["Al", 8.247, 13.336, 3.774], ["Al", 5.353, 9.64, 4.438], ["Al", 5.359, 4.761, 4.445], ["Al", 1.117, 1.228, 5.212], ["Al", 1.123, 6.104, 5.218], ["Cu", 7.48, 4.845, 5.849], ["Al", 6.712, 7.289, 5.861], ["Cu", 7.478, 9.743, 5.858], ["Al", 6.714, 12.177, 5.873], ["Cu", 3.231, 9.706, 5.868], ["Al", 4.006, 2.387, 5.877], ["Cu", 3.247, 4.819, 5.88], ["Al", 4.009, 7.26, 5.874], ["Al", 1.13, 3.586, 6.509], ["Al", 1.094, 8.464, 6.533], ["Al", 5.345, 9.793, 7.271], ["Al", 5.376, 4.916, 7.288], ["Al", 8.259, 6.16, 7.897], ["Cu", 7.517, 8.55, 7.914], ["Cu", 3.192, 8.479, 7.939], ["Al", 8.283, 11.049, 7.943], ["Al", 2.438, 10.957, 7.95], ["Cu", 7.489, 13.441, 7.97], ["Al", 2.474, 6.061, 7.964], ["Cu", 3.263, 3.636, 7.994], ["Al", 5.41, 7.256, 8.558], ["Al", 5.379, 12.138, 8.61], ["Al", 1.146, 3.79, 9.33], ["Al", 1.113, 8.681, 9.431], ["Al", 6.755, 9.85, 9.835], ["Al", 3.988, 9.655, 9.903], ["Cu", 3.316, 7.196, 10.034], ["Al", 7.11, 5.03, 10.053], ["Al", 4.128, 4.767, 10.061], ["Cu", 3.204, 2.354, 10.081], ["Cu", 7.504, 7.477, 10.144], ["Cu", 7.387, 12.207, 10.159], ["Al", 1.135, 6.348, 10.95], ["Al", 1.155, 1.355, 11.042], ["Al", 5.408, 6.83, 11.287], ["Al", 5.187, 11.423, 11.368], ["Al", 0.197, 3.971, 11.845], ["Ru", 0.211, 8.91, 11.868], ["Cu", 5.97, 4.022, 11.884], ["Al", 2.769, 8.483, 12.036], ["Cu", 6.242, 9.145, 12.116], ["Cu", 3.269, 6.062, 12.309], ["Al", 3.194, 3.298, 12.331], ["Al", 7.51, 11.33, 12.691], ["Al", 7.57, 6.157, 12.886], ["Cu", 1.113, 2.601, 13.643], ["Cu", 5.375, 7.375, 13.64], ["Cu", 1.163, 7.257, 13.658], ["Cu", 5.289, 12.221, 13.684], ["Al", 1.633, 9.932, 13.785], ["Al", 4.422, 9.848, 13.784], ["Al", 4.746, 4.968, 13.882], ["Al", 1.861, 4.969, 13.952], ["Al", 7.511, 13.532, 14.32], ["Al", 7.455, 8.753, 14.394], ["Al", 3.242, 7.314, 15.024], ["Al", 3.208, 2.436, 15.105], ["Cu", 1.113, 8.556, 15.807], ["Cu", 5.329, 8.565, 15.784], ["Al", 6.075, 11.014, 15.794], ["Al", 0.283, 6.178, 15.841], ["Cu", 5.395, 3.68, 15.831], ["Al", 6.17, 6.178, 15.835], ["Al", 0.347, 1.299, 15.851], ["Cu", 1.088, 3.691, 15.864], ["Al", 3.216, 9.851, 16.467], ["Al", 3.251, 5.009, 16.498], ["Al", 7.498, 13.365, 17.235], ["Al", 7.45, 8.502, 17.247], ["Cu", 1.116, 9.748, 17.909], ["Cu", 1.105, 4.891, 17.912], ["Al", 1.898, 2.438, 17.906], ["Al", 1.884, 7.318, 17.906], ["Al", 4.582, 7.309, 17.892], ["Al", 4.584, 12.186, 17.893], ["Cu", 5.369, 4.881, 17.902], ["Cu", 5.339, 9.744, 17.898], ["Al", 7.483, 6.141, 18.567], ["Al", 7.464, 11.01, 18.563], ["Al", 3.231, 9.676, 19.323], ["Al", 3.237, 4.8, 19.322], ["Cu", 5.354, 10.927, 19.985], ["Al", 6.125, 8.487, 19.99], ["Cu", 5.357, 6.05, 19.988], ["Al", 6.124, 3.61, 19.993], ["Cu", 1.11, 1.179, 19.991], ["Al", 0.339, 8.49, 20.0], ["Cu", 1.104, 6.051, 19.992], ["Al", 0.336, 3.611, 19.996], ["Al", 3.232, 7.296, 20.67], ["Al", 3.233, 2.431, 20.672]], "upper_crystal": {"fills_the_heights_above_A": 21.03, "vectors_A": [[0.0, -4.8752, 0.0], [8.4873, 0.0, 0.0], [-4.2436, 1.1814, 2.089]], "atoms_A": [["Cu", 5.353, 9.741, 17.896], ["Cu", 5.353, 10.923, 19.985], ["Al", 7.475, 6.127, 18.562], ["Al", 3.231, 9.661, 19.32], ["Al", 4.583, 7.304, 17.896], ["Al", 6.123, 8.485, 19.985]]}}, "notes_on_the_results": {"doubts": ["Its disturbed atoms lie in separate layers, or spread over more than 9 Å, so it may include a fault beside the named boundary, and its values are those of the whole.", "Few or none of the search's random starts led straight to this form, so a lower one may well exist.", "The dilute search set a lower form aside, since the host changed in it or the guest left."]}, "run_times": ["r²SCAN relaxation between two leads, in our DFT code (179 atoms): 13 s on one H200.", "r²SCAN relaxation of a bicrystal and its third vector, in our DFT code, 2 runs (138 atoms): 86 to 161 s each on 32 vCPUs (Intel Xeon).", "r²SCAN relaxation between two leads, in our DFT code (179 atoms): 117 s on 32 vCPUs (AMD EPYC).", "r²SCAN transmission in our DFT code, 2 runs (275 atoms): 4,857 to 11,443 s each on 32 vCPUs (AMD EPYC, Intel Xeon).", "PBEsol transmission in our DFT code (275 atoms): 3,140 s on 32 vCPUs (AMD EPYC).", "LAK transmission in our DFT code (275 atoms): 17,973 s on 32 vCPUs (AMD EPYC).", "PBEsol transmission in our DFT code (275 atoms): 301 s on one H100.", "LAK transmission in our DFT code (275 atoms): 427 s on one H100."]}